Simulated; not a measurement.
{"formula": "C13H11N", "space_group": "P2_1", "property": "spin–orbit splittings at the band edges", "method": {"name": "r²SCAN with spin–orbit coupling", "program": "dft", "known_error": "In our tests on 11 semiconductors with no atom heavier than tellurium, r²SCAN's split-off energies were typically 5% under the measured ones (in Carrier and Wei, arXiv:cond-mat/0403409), while its gaps are usually too narrow, and its spin splittings have had only one test against measurement (Sakano et al., arXiv:1205.3005)."}, "notes": ["The bands, and so the gap, were made self-consistent with spin–orbit coupling, with no atom moved.", "Coordinates of k are in the reciprocal axes of the conventional cell.", "The remaining notes are on the crystal's structure and ground state.", "In a crystal of molecules, the gap in r²SCAN+rVV10 was typically 35 to 45% narrower than by G₀W₀ in our tests."], "values": {"r²SCAN_gap_without_the_coupling_eV": 3.16, "r²SCAN_gap_with_the_coupling_eV": 3.16, "valence_top_at": "zone-boundary point k = (0.5, 0, 0)", "conduction_bottom_at": "near k = (0, 0.42, 0)", "valence_spin_splitting_meV": 0, "valence_spin_splitting_coefficient_α_eV_Å": "under 0.05", "conduction_spin_splitting_meV": 0}, "structure": {"cell": {"a": 7.625, "b": 5.705, "c": 10.362, "beta": 106.23}, "sites": [["C", "2a", 0.0148, 0, 0.1859], ["C", "2a", 0.0642, 0.2842, 0.7972], ["C", "2a", 0.0785, 0.6482, 0.9168], ["C", "2a", 0.1536, 0.7275, 0.4202], ["C", "2a", 0.1956, 0.6074, 0.5426], ["C", "2a", 0.2008, 0.0604, 0.2756], ["C", "2a", 0.2312, 0.2179, 0.8857], ["C", "2a", 0.2383, 0.9426, 0.4104], ["C", "2a", 0.2456, 0.5838, 1.0046], ["C", "2a", 0.3206, 0.3667, 0.9891], ["C", "2a", 0.3199, 0.7011, 0.6553], ["C", "2a", 0.3594, 0.0358, 0.525], ["C", "2a", 0.4014, 0.9169, 0.6471], ["H", "2a", 0.0174, 0.8155, 0.929], ["H", "2a", 0.048, -0.0022, 0.6754], ["H", "2a", 0.1303, 0.4405, 0.5485], ["H", "2a", 0.2172, 0.2503, 0.287], ["H", "2a", 0.2895, 0.0493, 0.8728], ["H", "2a", 0.3051, 1.0049, 0.2267], ["H", "2a", 0.3156, 0.702, 0.0843], ["H", "2a", 0.3506, 0.6047, 0.7493], ["H", "2a", 0.4239, 0.2027, 0.5175], ["H", "2a", 0.4499, 0.3113, 0.0567], ["H", "2a", 0.4994, 0.9913, 0.734], ["N", "2a", 0.0248, 0.6377, 0.3081]], "relaxed_in": "r²SCAN+rVV10", "starting_structure": "a measured one from the Crystallography Open Database"}, "ground_state": {"method": "r²SCAN+rVV10", "program": "dft", "energy_above_hull_meV_per_atom": 137, "magnetic_order": "none"}, "notes_on_the_results": {"notes": ["Without the coupling, neither edge is a threefold level that lies clear of the other bands, so no split-off energy is given.", "Spins at the valence edge: the band's two branches lie within 1 meV of each other. Near the zone-boundary point k = (0.5, 0, 0) they have no splitting that is linear in k, or one with a coefficient under 0.05 eV Å.", "Spins at the conduction edge: the band's two branches lie within 1 meV of each other. The edge lies 0.092 Å⁻¹ from the zone-boundary point k = (0, 0.5, 0), where time reversal makes them meet, and 26 meV lower than the band there. That is more than the splitting, so the edge has been moved by something else, and no linear coefficient describes it.", "The remaining notes are on the crystal's structure and ground state.", "Its volume ends 8% smaller than in the measured structure from which it began. The calculation leaves out thermal and zero-point expansion."]}, "run_times": {"this_property": ["r²SCAN single point, 2 runs (50 atoms): 4 s (24 k-points) and 8 s (96 k-points) on 16 vCPUs (AMD EPYC).", "r²SCAN single point with band energies, 3 runs (50 atoms, 24 k-points): from 9 s (bands at 20 k-points) to 29 s (bands at 64 k-points) on 16 vCPUs, summing to 49 s.", "r²SCAN+SOC single point with band energies (50 atoms, 24 k-points, with a search for the band edges over many further k-points): 49 s on 16 vCPUs (AMD EPYC).", "Together these used 29 vCPU-minutes."]}}